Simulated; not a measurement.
{"step": "CHCHCHCHCO* + O* → CCHCHCHCO* + OH*", "face": "Pt(111)", "about": "Part of a network of reactions for the thermal atomic layer deposition of Pt on itself. The slab was cut from the crystal at rev-vdW-DF2's lattice (a = 3.954 Å), and is 6.8 Å thick, with its lowest 50% of atoms held. In rev-vdW-DF2's tests of this slab with Cl, CO and an adatom, a finer k-mesh than the energies' moved an energy of adsorption by up to 0.02 eV (1.5%), a wider cell (where the site was the same) by 0.03 eV (1.7%), and more held layers by 0.04 eV (2.7%), where the percentages are of those energies' mean size.", "method": "Plane-wave PAW DFT in our DFT code. rev-vdW-DF2 made the structures and vibrations, from starts that learned potentials proposed, and r²SCAN+rVV10, optB88-vdW and RPBE are single points on those structures. optB88-vdW is close kin to rev-vdW-DF2, so their agreement shows little, and RPBE has no dispersion, so it binds large fragments too weakly. A star marks what is adsorbed. Each fragment is alone in its cell on a clean face, where a film that grows is crowded and rough. Energies are electronic, with no zero-point energy unless they say so. The slab is Pt76, with its lowest 38 atoms held, in a cell of 1.29 nm² by 25 Å, with a dipole correction. Its k-mesh is 2×2 shifted for structures and 3×3 shifted for energies, which are extrapolated from a Gaussian smearing of 0.2 eV. Each energy had a search for lower electronic states. rev-vdW-DF2's also tested for a magnet, and the other methods have spin only where it found one. Wavenumbers are with the slab held still, so by the reduced mass the stretch of a bond to one of its atoms is too low, by up to about half where that atom is much the lighter. Reactants and products are each at their lowest found, and apart, from runs that aren't among those timed here. Atoms count as bonded within 1.22 times the sum of their covalent radii plus 0.1 Å, and hollows of different stacking aren't told apart.", "search": "The learned potential PET-MAD began 18 scans and 40 guesses with the bonds half made, and refined the lowest, which it also tried at 24 other places. Another learned potential climbed from 32 copies of the lowest tops. DFT tried 4 of the lowest paths, and a lower one may exist. Moves between sites and conformers are taken to be faster than the step. One calculator jumped between all these structures, which is the likely cause of any warning on its trajectory's energy.", "known_errors": ["Against 15 barriers of small molecules on Ru, Rh, Ir and NiAl, derived from measurements (three are those of functionals that match molecular beams, one of them RPBE), the mean absolute error was 0.41 eV (46% of the mean size) in rev-vdW-DF2, 0.50 (55%) in r²SCAN+rVV10, 0.35 (39%) in optB88-vdW and 0.16 (18%) in RPBE. On average rev-vdW-DF2 put the 7 from the gas 0.56 eV (77%) too low, the 5 splittings on the surface 0.29 eV (31%) too low and the 3 recombinations 0.28 eV (22%) too high. In rev-vdW-DF2, 29 differences between them of over 0.2 eV (0.87 on average) were 58% off, and 86% had the right sign. So rev-vdW-DF2 missed our pass mark (0.2 eV and 25%, with differences under 50% off and 85% right in sign). RPBE met it. Trends between faces are barely tested. No measured case had a halogen, a precursor or a large ligand, or was on Mo or a silicide.", "A random 162 steps were searched again on PET-MAD alone, about three times as hard and from another seed. In rev-vdW-DF2 its top was over 0.1 eV lower (about 14% of a typical barrier) in 24, and that much higher in 11. Only 10 of the lower ones were converged saddles that lead to the products, and those were at most 0.5 eV lower.", "As a test of the program alone, VASP made r²SCAN+rVV10 single points on the same structures for 1099 steps of smaller fragments without spin. Its barriers differed from our DFT code's by a mean 0.004 eV (0.6% of their mean size), and by at most 0.03."], "outcome": "The top is a saddle that was converged on DFT's forces, with a negative curvature along its mode. DFT relaxations from its two sides gave the structures before and after it. Those could stop at 0.05 eV/Å, so either may be a shelf and no true minimum.", "top_above_the_reactants_eV": {"rev-vdW-DF2": 1.46, "r²SCAN+rVV10": 1.59, "optB88-vdW": 1.49, "RPBE": 1.49, "range": "0.13 eV, 9% of their mean size (0.13 eV without RPBE)"}, "reaction_energy_eV": {"rev-vdW-DF2": -0.02, "r²SCAN+rVV10": -0.04, "optB88-vdW": 0.01, "RPBE": -0.09, "range": "0.10 eV, of values near zero (0.05 eV without RPBE)", "signs": "too near zero to tell"}, "rates": {"about": "By transition-state theory, at kT/h over the highest in free energy of the top and the two sides, with no tunnelling, diffusion or count of equivalent paths. Where two fragments meet, a constant is per site, and is to be multiplied by both coverages. The adsorbate's atoms vibrate harmonically on a rigid slab, with imaginary modes and those under 50 cm⁻¹ raised to that, which understates the entropy of what is loosely bound.", "°C": [200, 300, 400], "forward": {"rev-vdW-DF2_zero_point_change_to_the_top_eV": -0.12, "rev-vdW-DF2_prefactor_over_the_top_at_300_°C_per_s": "1.0e+13", "log10_rate_constant_per_s": {"rev-vdW-DF2": [-1.3, 1.3, 3.1], "r²SCAN+rVV10": [-2.7, 0.1, 2.1], "optB88-vdW": [-1.6, 1.0, 2.9], "RPBE": [-1.6, 1.0, 2.8], "range": [1.4, 1.2, 1.0], "range_without_RPBE": [1.4, 1.2, 1.0]}}, "backward": {"rev-vdW-DF2_zero_point_change_to_the_top_eV": -0.13, "rev-vdW-DF2_prefactor_over_the_top_at_300_°C_per_s": "3.6e+12", "log10_rate_constant_per_s": {"rev-vdW-DF2": [-1.8, 0.8, 2.5], "r²SCAN+rVV10": [-3.5, -0.6, 1.3], "optB88-vdW": [-1.8, 0.8, 2.5], "RPBE": [-2.9, -0.2, 1.7], "range": [1.7, 1.4, 1.2], "range_without_RPBE": [1.7, 1.4, 1.2]}}}, "in_rev-vdW-DF2": {"apart": {"CHCHCHCHCO*": "C to 2 Pt; C to 1 Pt (×4)", "O*": "O to 3 Pt", "CCHCHCHCO*": "C to 3 Pt; C to 1 Pt (×4)", "OH*": "O to 2 Pt"}, "along_the_path": {"before": {"eV_against_the_top_on_the_structures_mesh": -0.95, "parting_C1–H2_Å": 1.1, "forming_H2–O11_Å": 2.25, "bonded": "C to 2 Pt; C to 1 Pt (×4); O to 3 Pt"}, "top": {"eV_against_the_top_on_the_structures_mesh": 0.0, "parting_C1–H2_Å": 1.38, "forming_H2–O11_Å": 1.26, "bonded": "C to 2 Pt; C to 1 Pt (×4); O to 2 Pt"}, "after": {"eV_against_the_top_on_the_structures_mesh": -1.05, "parting_C1–H2_Å": 2.9, "forming_H2–O11_Å": 0.98, "bonded": "C to 3 Pt; C to 1 Pt (×3); O to 2 Pt"}}, "at_the_top": {"bonds_to_the_slab_Å": {"C1–Pt(s)": [2.01, 2.1], "C3–Pt(s)": [2.25], "C5–Pt(s)": [2.2], "C7–Pt(s)": [2.1], "C9–Pt(s)": [2.08], "O11–Pt(s)": [2.03, 2.08]}, "own_bonds_Å": {"C1–H2": 1.38, "C1–C3": 1.44, "C3–C5": 1.44, "C5–C7": 1.48, "C7–C9": 1.5, "C9–O10": 1.2}, "bader_charge_e": -0.65, "bader_charges_e": {"C1": -0.3, "C3": -0.05, "C5": -0.04, "C7": -0.03, "C9": 0.94, "O10": -1.05, "O11": -0.79}, "work_function_eV": {"clean": 5.95, "with_it": 5.5}, "d_band_centre_of_the_bonded_atoms_when_clean_eV": -2.18, "largest_move_of_a_slab_atom_Å": 0.34, "wavenumbers_cm-1": "1507i 98 138 183 242 310 321 342 379 404 430 467 489 545 573 613 744 839 861 905 948 966 1072 1135 1161 1227 1317 1344 1357 1723 2991 3034 3068", "structure_Å": "C1 0.00 0.00 1.51; H2 -1.15 -0.71 1.80; C3 1.30 0.14 2.11; H4 1.71 -0.73 2.63; C5 2.04 1.37 2.19; H6 2.98 1.35 2.75; C7 1.42 2.71 2.05; H8 1.81 3.46 2.76; C9 -0.08 2.65 2.03; O10 -0.86 3.01 2.86; O11 -2.28 -1.22 1.53; Pt(s) 0.14 -1.21 -0.10; Pt(s) -0.55 1.62 0.29; Pt(s) 2.35 0.56 0.17; Pt(s) 1.86 3.33 0.09; Pt(s) -2.31 -2.77 0.14; Pt(s) -2.83 0.05 0.04"}}, "run_times": ["a search for a fragment's poses with the learned potential PET-MAD (86 atoms): 536 s on 16 vCPUs (AMD EPYC).", "a search for a step's saddles with the learned potential PET-MAD (87 atoms): 1,826 s on 16 vCPUs (Intel Xeon).", "rev-vdW-DF2 search for a saddle and its ends in our DFT code, with the learned potential PET-MAD choosing the steps, 2 runs (87 atoms): 619 to 1,538 s each on 16 vCPUs (AMD EPYC).", "rev-vdW-DF2 relaxation of a slab in our DFT code (76 atoms): 85 s on 16 vCPUs (Intel Xeon).", "rev-vdW-DF2 single point on a slab in our DFT code, with a search for lower electronic states, 3 runs (76 to 87 atoms): 26 to 531 s each on 16 vCPUs (AMD EPYC, Intel Xeon).", "r²SCAN+rVV10 single point on a slab in our DFT code, with a search for lower electronic states, 2 runs (76 to 87 atoms): 201 to 345 s each on 16 vCPUs (AMD EPYC).", "optB88-vdW single point on a slab in our DFT code, with a search for lower electronic states, 2 runs (76 to 87 atoms): 106 to 142 s each on 16 vCPUs (AMD EPYC).", "RPBE single point on a slab in our DFT code, with a search for lower electronic states, 2 runs (76 to 87 atoms): 86 to 88 s each on 16 vCPUs (Intel Xeon).", "searches for saddles and their ends with a learned potential, and not DFT (87 atoms): 21 s on one shared H100.", "rev-vdW-DF2 force constants of an adsorbate by finite differences in our DFT code, 2 runs (87 atoms): 871 to 1,099 s each on 16 vCPUs (AMD EPYC)."]}